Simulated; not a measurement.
{"formula": "Sr3AsP", "space_group": "C2/c", "property": "band gap", "method": {"name": "HSE06, without phonons or spin–orbit coupling, but for the values that name the coupling", "program": "dft", "known_error": "In our tests on 150 semiconductors to which it gave 1 to 4 eV, HSE06 missed the measured gap by 0.3 eV on average, and was up to about 1 eV too narrow in ionic ones."}, "structure": {"cell": {"a": 15.73, "b": 11.02, "c": 7.953, "beta": 95.75}, "sites": [["Sr", "8f", 0.0847, 0.1326, 0.1087], ["Sr", "8f", 0.1183, 0.4644, 0.9579], ["Sr", "8f", 0.179, 0.1613, 0.6311], ["As", "4e", 0, 0.3564, 0.25], ["As", "4e", 0, 0.8964, 0.25], ["P", "8f", 0.2453, 0.4115, 0.7048]], "relaxed_in": "r²SCAN+rVV10", "starting_structure": "a calculated one from the Alexandria database"}, "values": {"band_gap_eV": 1.48, "gap_type": "direct", "valence_top_at": "Γ", "conduction_bottom_at": "Γ", "least_direct_gap_eV": 1.48, "band_gap_with_spin_orbit_eV": 1.48}, "ground_state": {"method": "r²SCAN+rVV10", "program": "dft", "energy_above_hull_meV_per_atom": 100, "band_gap_eV": 1.22, "magnetic_order": "none"}, "notes_on_the_results": {"notes": ["Spin–orbit coupling doesn't change the gap in r²SCAN on this structure, and so is taken not to change HSE06's.", "The remaining notes are on the crystal's structure and ground state.", "Another structure of this formula, one from Alexandria in space group P2_1/c, lies 70 meV per atom below the crystal."]}, "run_times": {"this_property": ["HSE06 single point with band energies (20 atoms, 18 k-points, bands at 4 k-points): 31 s on 32 vCPUs (Intel Xeon).", "r²SCAN single point (20 atoms, 18 k-points): 18 s on 4 vCPUs (Intel Xeon).", "r²SCAN single point (20 atoms, 60 k-points): 19 s on 16 vCPUs (Intel Xeon).", "r²SCAN single point with band energies (20 atoms, 18 k-points, bands at 42 k-points): 21 s on 16 vCPUs (Intel Xeon).", "r²SCAN single point with band energies (20 atoms, 18 k-points, bands at 5 k-points): 20 s on 4 vCPUs (Intel Xeon).", "r²SCAN+SOC single point with band energies (20 atoms, 18 k-points, with a search for the band edges over many further k-points): 44 s on 16 vCPUs (Intel Xeon).", "Together these used 41 vCPU-minutes.", "Of these, the runs added for a study of the band edges with spin–orbit coupling (methods run: r²SCAN, r²SCAN+SOC) used 25 vCPU-minutes.", "A calculation may also rest on runs that weren't added for it."]}}